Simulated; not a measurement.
{"formula": "AgCu5S4", "space_group": "Pmmn", "property": "Bader charges", "method": {"name": "r²SCAN, with Bader's analysis of the density", "program": "our DFT code", "known_error": "In our tests on over 100 crystals, our DFT code's and VASP's mean charges of an element differed by 0.01 e in the median, and by about 0.3 e at most, in perchlorates, where our DFT code's match a calculation with all the electrons."}, "notes": ["Sites are numbered by element in the order of the structure's list, and are given only where an element's atoms differ by 0.05 e or more.", "A Bader charge is not an oxidation state: in a salt it's usually smaller, and in an alloy it also counts how the atoms share the space.", "Our own script averages the atoms' charges, and gives any maximum of the density on a bond between two like atoms of a non-metal or metalloid to those atoms.", "Electrons between the atoms, as in an electride, count as an atom's unless the density has a maximum there."], "values": {"mean_charges_e": {"Ag": 0.42, "Cu": 0.54, "S": -0.78}, "charges_of_unlike_sites_e": {"Cu1": 0.61, "Cu2": 0.53, "S1": -0.81, "S2": -0.76}, "mean_basin_volumes_Å3": {"Ag": 19.6, "Cu": 13.7, "S": 21.9}}, "structure": {"origin_choice": 2, "cell": {"a": 7.575, "b": 8.745, "c": 5.297}, "sites": [["Ag", "2a", 0.25, 0.25, 0.1961], ["Cu", "2b", 0.25, 0.75, 0.7138], ["Cu", "8g", 0.0088, 0.0856, 0.8199], ["S", "4e", 0.25, 0.5338, 0.9737], ["S", "4f", 0.5013, 0.25, 0.5129]], "relaxed_in": "r²SCAN", "starting_structure": "a calculated one from the Alexandria database"}, "ground_state": {"method": "r²SCAN", "program": "our DFT code", "energy_above_hull_meV_per_atom": 61, "magnetic_order": "none"}, "run_times": {"this_property": ["Our DFT code, r²SCAN single point with Bader charges (20 atoms, 240 k-points): 12 s on 16 vCPUs (AMD EPYC)."]}}